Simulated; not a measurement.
{"title": "an adsorbed WO taking O from the terrace, and leaving as WO₂, on W(110) with 4 O on the cell's terrace", "sort": "a metal adatom's uptake of a ligand, and its desorption", "process": "chemical etching, by neutral molecules or atoms in a vacuum, with no ions, light or solvent", "equation": "*WO + *O → WO₂(g)", "notation": "A star marks an atom or group that is bound to the metal, and (g) one molecule in the gas. The adatom is written with every ligand that touches it, whether or not that also touches the terrace.", "surface": "W(110), with one W adatom as *WO, and 4 further O on the terrace in each cell (3.5 per nm²). A learned potential relaxed 240 arrangements, and DFT 3 of the lowest that have just those ligands on the adatom, a further O near it and a whole terrace. The lowest that kept those ligands and the terrace in DFT began the search for paths. But the energies count from a form that r²SCAN+rVV10 puts about 0.30 eV lower. It came from a later check, which compared the minima that DFT had already met with any new ones that a learned potential proposed and DFT relaxed, with the further O at any distance. Another may be lower still.", "series": [{"series": "A metal's adatom takes a ligand from the terrace and desorbs (the element that it takes: O; the atoms of that element that it already has: 1; its other ligands, which are O atoms: 0; the atoms of that element on the cell's terrace: 4)", "what_changes": "the metal and its face", "here": "W on W(110)"}, {"series": "A metal's adatom takes a ligand from the terrace and desorbs (the metal and its face: W on W(110); the atoms of that element that it already has: 1; its other ligands, which are O atoms: 0; the atoms of that element on the cell's terrace: 4)", "what_changes": "the element that it takes", "here": "O"}, {"series": "A metal's adatom takes a ligand from the terrace and desorbs (the metal and its face: W on W(110); the element that it takes: O; its other ligands, which are O atoms: 0; the atoms of that element on the cell's terrace: 4)", "what_changes": "the atoms of that element that it already has", "here": 1}, {"series": "A metal's adatom takes a ligand from the terrace and desorbs (the metal and its face: W on W(110); the element that it takes: O; the atoms of that element that it already has: 1; its other ligands, which are O atoms: 0)", "what_changes": "the atoms of that element on the cell's terrace", "here": 4}], "method": {"slab": "The slab was cut from the bulk crystal, with 4 atomic layers. The lowest 2 are held at the bulk's places. For this record DFT relaxed all but the 32 held atoms of the slab's 70 (W₆₅O₅), in a periodic cell of 10.95 by 10.95 Å at 109° (1.13 nm²) that is 22.5 Å high.", "dft": "Plane-wave PAW DFT, with a cutoff of 540 eV (around which the plane waves fade out), a 3×3 mesh of k-points centred on Γ, Gaussian smearing of 0.2 eV and a dipole correction. Each gas is one molecule in a box, at the same cutoff. Structures were converged on r²SCAN+rVV10's own forces, to 0.03 eV/Å unless a doubt says otherwise, by our optimiser, in which a learned potential only chooses the next point. Each energy is then a single point with a search for lower electronic states, magnetic ones included. The values in rev-vdW-DF2 and RPBE are such single points on r²SCAN+rVV10's structures, and not those methods' own minima or saddles. RPBE has no dispersion term, so can put a state that dispersion binds, as it does a large adsorbed molecule, far too high.", "search": "Paths were searched with the potential PET-MAD (PET-MAD-S 1.6, learned from r²SCAN without spin), with D3(BJ) added. From 2 choices of reacting atoms it relaxed 478 poses with the bonds half made, tried to climb from 19 of them to saddles, and drove the bonds from 40 other starts, and found 54 paths, repeats included. The choices were of these sorts: with O pulled along the terrace; with O pulled off the terrace. 7 of the lowest paths were then tried in DFT. The record gives the lowest, preferring those without side reactions. Each saddle has a negative curvature in DFT, and was followed down on both sides. A lower path, or another reaction altogether, may exist. Beside those counts, a second search from 49 new starts, with another learned potential, offered DFT two further paths. A further search with the first potential set a terrace's O down all around the group, and pulled it in from 7 places where it came to rest. That gave no path, or none that looked clearly better, for DFT to follow. The path leaves out a move of over 1 Å on the terrace. So a learned potential tried 253 hops, turns and uptakes, in search of a whole route, with any minima that the terrace's symmetry or an exchange of like atoms relates taken as one. DFT sized 1 route, by a few steps of relaxation at new minima, and across the proposed modes of new saddles.", "zero_point_terms": "They are harmonic, from the vibrations of 8 atoms at and around the reacting bonds, with all the others held.", "warnings": "The optimiser's points go through the program's interface for dynamics, which can warn of a trajectory's energy whenever the search jumps to an unrelated structure. A real change of electronic state at a given structure shows against its single point, and is then listed as a doubt."}, "known_errors": ["This sort of step hasn't been checked against measurements. In a related check of 14 measured bonds of H, O, Cl and I atoms to metals, r²SCAN+rVV10 overbound by a mean 12% (28% in the four with a halogen), where RPBE erred by 5%.", "In 25 such steps whose site and path were searched again, from other seeds and harder, the barrier moved by a mean 0.09 eV (16%). It fell by 0.1 to 0.2 eV in four, and rose by 0.1 to 0.5 eV in six. ", "Energies are electronic ones, extrapolated to no smearing, with no zero-point, thermal or entropy terms and no spin–orbit coupling. They hold for this slab and coverage, and the slab's size wasn't varied for this case.", "The adatom stands for one that a step edge, an ion or earlier etching has supplied, and the cost of making it isn't included. Real metals often etch through a thicker reacted layer, or as dimers and trimers, which weren't calculated."], "doubts": ["Some of these results are doubtful; see the notes after them."], "reacting_bonds": {"mechanism_searched": "The adatom binds one more O, which may also stay bound to the terrace. The path ends at the adsorbed WO₂, if that has a minimum, and the desorption is then given only as an energy.", "bonds_to_form": ["W65–O67"], "bonds_free_to_break_or_stay": ["W53–O67", "W52–O67", "W56–O67"]}, "outcome": "Two saddles were found on the path. The step's largest rise is from the surface before the step to the products apart. The barrier counts from before a move of 3.0 Å to the path's start, whose own saddle wasn't located. At the path's end the new ligand is on 3 terrace atoms.", "values": [{"quantity": "barrier", "definition": "The energy of saddle 2 less that of the surface before the step. It's the path's largest rise from a minimum to a later saddle. The path itself starts 0.30 eV above the latter, and no saddle between those two was converged.", "eV": {"r²SCAN+rVV10": 0.82, "rev-vdW-DF2": 0.79, "RPBE": 0.92}, "agreement": "The slab's 2 methods with dispersion span 0.03 eV, or 4% of r²SCAN+rVV10's value.", "zero_point_term_to_add_eV": {"r²SCAN+rVV10": -0.03}}, {"quantity": "reverse barrier", "definition": "The energy of saddle 2 less that of the path's end. It's the largest such rise on the way back from the path's end, from a minimum that has the new bond, and before any clearly lower one that lacks it.", "eV": {"r²SCAN+rVV10": 0.3, "rev-vdW-DF2": 0.27, "RPBE": 0.34}, "agreement": "The slab's 2 methods with dispersion span 0.03 eV, or 10% of r²SCAN+rVV10's value.", "zero_point_term_to_add_eV": {"r²SCAN+rVV10": -0.02}}, {"quantity": "largest rise", "definition": "Each method's own largest rise from one state to a later one, between the reactants and the products, among the states that it calculated. In r²SCAN+rVV10 it's from the surface before the step to the products apart.", "eV": {"r²SCAN+rVV10": 6.7, "rev-vdW-DF2": 6.19, "RPBE": 4.92}, "agreement": "The slab's 2 methods with dispersion span 0.51 eV, or 8% of r²SCAN+rVV10's value.", "zero_point_term_to_add_eV": {"r²SCAN+rVV10": -0.04}}, {"quantity": "reaction energy", "definition": "The energy of the products apart less that of the surface before the step. It's negative where the step releases energy. The surface after is the lowest of 3 relaxed forms.", "eV": {"r²SCAN+rVV10": 6.7, "rev-vdW-DF2": 6.19, "RPBE": 4.92}, "agreement": "The slab's 2 methods with dispersion agree on the sign, and span 0.51 eV, or 8% of r²SCAN+rVV10's value. RPBE, without dispersion, has the same sign as r²SCAN+rVV10.", "zero_point_term_to_add_eV": {"r²SCAN+rVV10": -0.04}}, {"quantity": "reaction energy before anything leaves", "definition": "The energy of the path's end less that of the surface before the step. The path's end may not be the adsorbed product's lowest form.", "eV": {"r²SCAN+rVV10": 0.52, "rev-vdW-DF2": 0.52, "RPBE": 0.58}, "agreement": "The slab's 2 methods with dispersion agree on the sign, and span 0.00 eV, or 0% of r²SCAN+rVV10's value. RPBE, without dispersion, has the same sign as r²SCAN+rVV10.", "zero_point_term_to_add_eV": {"r²SCAN+rVV10": -0.02}}, {"quantity": "desorption energy of what leaves", "definition": "The energy of the products apart less that of the path's end. It includes the surface's relaxation afterwards, and no barrier to it was searched for. The path's end may not be the adsorbed product's lowest form.", "eV": {"r²SCAN+rVV10": 6.18, "rev-vdW-DF2": 5.67, "RPBE": 4.34}, "agreement": "The slab's 2 methods with dispersion agree on the sign, and span 0.51 eV, or 8% of r²SCAN+rVV10's value. RPBE, without dispersion, has the same sign as r²SCAN+rVV10.", "zero_point_term_to_add_eV": {"r²SCAN+rVV10": -0.03}}, {"quantity": "reaction energy to the lowest adsorbed product found", "definition": "The energy of the lowest adsorbed product of a separate search, to which no path was calculated, less that of the surface before the step. In it the adatom is on 4 terrace atoms, and has O at 1.91 Å (on 1 terrace atom) and O at 1.92 Å (on 1 terrace atom).", "eV": {"r²SCAN+rVV10": -0.19, "rev-vdW-DF2": -0.24, "RPBE": -0.38}, "agreement": "The slab's 2 methods with dispersion agree on the sign, and span 0.05 eV, or 26% of r²SCAN+rVV10's value. RPBE, without dispersion, has the same sign as r²SCAN+rVV10."}, {"quantity": "desorption energy from the lowest adsorbed product found", "definition": "The energy of the products apart less that of this adsorbed product. No barrier to it was searched for.", "eV": {"r²SCAN+rVV10": 6.89, "rev-vdW-DF2": 6.43, "RPBE": 5.3}, "agreement": "The slab's 2 methods with dispersion agree on the sign, and span 0.46 eV, or 7% of r²SCAN+rVV10's value. RPBE, without dispersion, has the same sign as r²SCAN+rVV10."}], "rate_constants": {"about": "log₁₀ of rates in s⁻¹ over one saddle at one site, by harmonic transition-state theory. Each takes its method's energies, and r²SCAN+rVV10's quantum vibrations of the atoms that the zero-point terms cover, with those under 50 cm⁻¹ raised to that. The spread is that of the methods with dispersion. It isn't the whole error, since tunnelling, other paths, anharmonic motion and the other atoms' entropy are left out. None is given where a barrier is too low for the theory, or from a molecule that the method binds by under 3kT. They haven't been checked against measurements, and aren't rates of growth or etching.", "tables": [{"of": "From the surface before the step over saddle 2. The products lie above this saddle, so the whole step can be far slower.", "rates": [{"celsius": 25, "log10_per_second": {"r²SCAN+rVV10": -0.6, "rev-vdW-DF2": -0.2, "RPBE": -2.3}, "spread_in_decades": 0.4}, {"celsius": 250, "log10_per_second": {"r²SCAN+rVV10": 5.2, "rev-vdW-DF2": 5.5, "RPBE": 4.3}, "spread_in_decades": 0.3}, {"celsius": 600, "log10_per_second": {"r²SCAN+rVV10": 8.4, "rev-vdW-DF2": 8.5, "RPBE": 7.8}, "spread_in_decades": 0.1}]}, {"of": "Backwards from the path's end over saddle 2.", "rates": [{"celsius": 25, "log10_per_second": {"r²SCAN+rVV10": 7.7, "rev-vdW-DF2": 8.1, "RPBE": 7.0}, "spread_in_decades": 0.4}, {"celsius": 250, "log10_per_second": {"r²SCAN+rVV10": 9.8, "rev-vdW-DF2": 10.1, "RPBE": 9.4}, "spread_in_decades": 0.3}, {"celsius": 600, "log10_per_second": {"r²SCAN+rVV10": 11.0, "rev-vdW-DF2": 11.1, "RPBE": 10.7}, "spread_in_decades": 0.1}]}]}, "notes": ["In the surface after the step the other adsorbed O atoms are in the lowest arrangement that was relaxed for this record, so the energies to the gas include their rearranging."], "states": {"about": "All of these are r²SCAN+rVV10's, unless a key names another method. An atom's number is its place in the cell, and a bonded neighbour is any atom within about 1.3 times the sum of the covalent radii, which at a saddle can be a mere contact. Energies count from the surface before the step, with any arriving gas far away. An imaginary wavenumber is from DFT's curvature along a direction that the optimiser's model gave, so its size is a lower limit. Where a molecule has no bound empty level, its LUMO is a state of its box. A d band's centre is taken from 10 eV below the Fermi level to 5 eV above. The dipole is the whole cell's, and is positive where its positive end is on top.", "in_order": [{"state": "the surface before the step", "is": "a minimum", "energy_eV": 0.0, "lengths_Å": {"W65–O67": 5.59, "W53–O67": 4.85, "W52–O67": 2.04, "W56–O67": 3.66}, "bonded_neighbours_Å": {"W52": "O67 2.04, 10 W at 2.65 to 3.19", "W53": "11 W at 2.72 to 3.17", "W56": "O68 2.04, 10 W at 2.68 to 3.19", "W65": "O66 1.83, W54 2.53, W49 2.53, W50 2.80, W53 3.00", "O67": "W51 2.04, W52 2.04, W63 2.08"}, "bader_charges_e": {"W52": 0.36, "W53": -0.02, "W56": 0.34, "W65": 0.42, "O67": -1.14}, "work_function_eV": 4.58, "d_band_centres_from_the_fermi_level_eV": {"W52": -0.46, "W53": -0.29, "W56": -0.45, "W65": -0.38}, "dipole_e_Å": 0.31}, {"state": "the path's start", "is": "a minimum", "energy_eV": 0.3, "lengths_Å": {"W65–O67": 3.58, "W53–O67": 2.08, "W52–O67": 2.05, "W56–O67": 2.02}, "other_bonds_since_the_reactants": "W58–O70, W60–O69 and W64–O69 formed, and W51–O67, W57–O69, W62–O69, W63–O67 and W64–O70 parted"}, {"state": "saddle 1", "is": "a saddle", "energy_eV": 0.76, "lengths_Å": {"W65–O67": 3.17, "W53–O67": 2.14, "W52–O67": 2.05, "W56–O67": 2.03}, "angles_deg": {"W53–O67–W65": 59, "W52–O67–W65": 98, "W56–O67–W65": 142}, "imaginary_wavenumber_per_cm": 215, "bonded_neighbours_Å": {"W52": "O67 2.05, 10 W at 2.64 to 3.19", "W53": "O67 2.14, 11 W at 2.66 to 3.20", "W56": "O67 2.03, O68 2.09, 10 W at 2.69 to 3.21", "W65": "O66 1.90, W49 2.45, W54 2.56, W53 2.76, W50 2.97", "O67": "W56 2.03, W52 2.05, W53 2.14"}, "bader_charges_e": {"W52": 0.37, "W53": 0.38, "W56": 0.64, "W65": 0.41, "O67": -1.17}, "work_function_eV": 4.47, "dipole_e_Å": 0.38, "other_bonds_since_the_reactants": "W58–O70, W60–O69 and W64–O69 formed, and W51–O67, W57–O69, W62–O69, W63–O67 and W64–O70 parted"}, {"state": "intermediate 1", "is": "a minimum", "energy_eV": 0.31, "lengths_Å": {"W65–O67": 3.4, "W53–O67": 2.11, "W52–O67": 2.04, "W56–O67": 2.03}, "bonded_neighbours_Å": {"W52": "O67 2.04, 10 W at 2.64 to 3.20", "W53": "O67 2.11, 11 W at 2.67 to 3.25", "W56": "O67 2.03, O68 2.10, 10 W at 2.68 to 3.23", "W65": "O66 2.09, W49 2.45, W54 2.48, W53 2.78, W50 2.92", "O67": "W56 2.03, W52 2.04, W53 2.11"}, "bader_charges_e": {"W52": 0.37, "W53": 0.47, "W56": 0.61, "W65": 0.2, "O67": -1.16}, "work_function_eV": 4.35, "dipole_e_Å": 0.46, "other_bonds_since_the_reactants": "W54–O66, W55–O66, W58–O70, W60–O69 and W64–O69 formed, and W51–O67, W57–O69, W62–O69, W63–O67 and W64–O70 parted"}, {"state": "saddle 2", "is": "a saddle", "energy_eV": 0.82, "lengths_Å": {"W65–O67": 2.32, "W53–O67": 2.21, "W52–O67": 2.1, "W56–O67": 2.15}, "angles_deg": {"W53–O67–W65": 67, "W52–O67–W65": 99, "W56–O67–W65": 145}, "imaginary_wavenumber_per_cm": 126, "bonded_neighbours_Å": {"W52": "O67 2.10, 11 W at 2.66 to 3.35", "W53": "O67 2.21, 11 W at 2.49 to 3.17", "W56": "O68 2.07, O67 2.15, 10 W at 2.68 to 3.23", "W65": "O66 1.88, O67 2.32, W49 2.40, W53 2.49, W54 2.88, W52 3.35", "O67": "W52 2.10, W56 2.15, W53 2.21, W65 2.32"}, "bader_charges_e": {"W52": 0.35, "W53": 0.3, "W56": 0.59, "W65": 0.7, "O67": -1.21}, "work_function_eV": 4.5, "dipole_e_Å": 0.37, "other_bonds_since_the_reactants": "W54–O66, W58–O70, W60–O69 and W64–O69 formed, and W50–W65, W50–O66, W51–O67, W57–O69, W62–O69, W63–O67 and W64–O70 parted"}, {"state": "the path's end", "is": "a minimum", "energy_eV": 0.52, "lengths_Å": {"W65–O67": 2.1, "W53–O67": 2.27, "W52–O67": 2.16, "W56–O67": 2.17}, "bonded_neighbours_Å": {"W52": "O67 2.16, 11 W at 2.64 to 3.30", "W53": "O67 2.27, 11 W at 2.46 to 3.16", "W56": "O68 2.07, O67 2.17, 10 W at 2.67 to 3.24", "W65": "O66 1.85, O67 2.10, W53 2.46, W49 2.48, W54 2.92, W52 3.30", "O67": "W65 2.10, W52 2.16, W56 2.17, W53 2.27"}, "bader_charges_e": {"W52": 0.31, "W53": 0.23, "W56": 0.57, "W65": 0.85, "O67": -1.21}, "work_function_eV": 4.57, "dipole_e_Å": 0.33, "other_bonds_since_the_reactants": "W52–W65, W54–O66, W58–O70, W60–O69 and W64–O69 formed, and W50–W65, W50–O66, W51–O67, W57–O69, W62–O69, W63–O67 and W64–O70 parted"}, {"state": "the surface after the step", "is": "a minimum", "bonded_neighbours_Å": {"W52": "10 W at 2.64 to 3.18", "W53": "10 W at 2.67 to 3.15", "W56": "10 W at 2.66 to 3.17"}, "bader_charges_e": {"W52": -0.03, "W53": -0.07, "W56": -0.04}, "work_function_eV": 4.9, "dipole_e_Å": 0.12}, {"state": "the leaving gas", "is": "a molecule of WO₂", "lengths_Å": {"W65–O67": 1.69}, "bonded_neighbours_Å": {"W65": "O66 1.69, O67 1.69", "O67": "W65 1.69"}, "bader_charges_e": {"W65": 1.69, "O67": -0.84}, "homo_lumo_gap_eV": {"r²SCAN+rVV10": 2.2}}]}, "structures": {"about": "Positions in Å of the reacting groups and the atoms that hold them, with the vacuum along +z. The minima and saddles are r²SCAN+rVV10's. The slab is periodic in its plane, so two bonded atoms may be printed a cell apart.", "the path's start": "W49 3.58 5.21 12.63; W50 2.67 7.76 12.80; W52 4.51 2.67 12.70; W53 6.35 5.14 12.75; W54 5.49 7.73 12.64; W56 7.38 2.57 12.73; W65 4.42 6.59 14.60; O66 2.96 7.64 14.80; O67 5.98 3.44 13.90", "saddle 1": "W49 3.55 5.18 12.58; W50 2.68 7.75 12.83; W52 4.52 2.68 12.71; W53 6.39 5.18 12.75; W54 5.50 7.71 12.67; W56 7.37 2.59 12.74; W65 4.57 6.23 14.54; O66 3.55 7.84 14.59; O67 5.97 3.44 13.93", "saddle 2": "W49 3.50 5.14 12.50; W50 2.73 7.73 12.74; W52 4.51 2.69 12.73; W53 6.45 5.19 12.67; W54 5.43 7.73 12.73; W56 7.36 2.60 12.78; W65 4.79 5.53 14.49; O66 4.40 7.37 14.56; O67 5.90 3.55 14.04", "the path's end": "W49 3.55 5.20 12.59; W50 2.68 7.75 12.63; W52 4.50 2.69 12.72; W53 6.48 5.15 12.60; W54 5.41 7.70 12.86; W56 7.36 2.58 12.77; W65 5.03 5.37 14.58; O66 5.29 7.18 14.83; O67 5.93 3.53 14.10"}, "notes_on_the_results": {"doubts": ["By intermediate 1, W62–O69 parted too. The equation doesn't show that, and the energies include it."]}, "run_times": ["search for an adatom's site with the learned potential PET-MAD and D3(BJ), 2 runs (70 atoms): 262 to 406 s each on 16 vCPUs (Intel Xeon).", "r²SCAN+rVV10 relaxation, with the learned potential PET-MAD choosing the steps, 12 runs (67 to 70 atoms): 114 to 290 s each on 16 vCPUs (AMD EPYC, AMD EPYC 9755, Intel Xeon).", "r²SCAN+rVV10 single point, with a search for lower electronic states, 16 runs (67 to 70 atoms): 438 to 2,552 s each on 16 vCPUs (AMD EPYC, AMD EPYC 9755, Intel Xeon).", "r²SCAN+rVV10 relaxations of a molecule in the DFT code, from several shapes and spins (3 atoms): 772 s on 8 vCPUs (AMD EPYC).", "starts for a second search with the learned potential PET-MAD and D3(BJ), 2 runs (70 atoms): 165 to 178 s each on 8 vCPUs (Intel Xeon).", "searches for saddles and their ends with a learned potential, and not DFT, 7 runs (70 atoms): 16 to 132 s each on one shared H100.", "single points on a second search's paths with the learned potential PET-MAD and D3(BJ), 2 runs (70 atoms): 27 to 37 s each on 4 vCPUs (Intel Xeon).", "search for the step's paths with the learned potential PET-MAD and D3(BJ), 2 runs (70 atoms): 1,068 to 1,310 s each on 16 vCPUs (AMD EPYC).", "r²SCAN+rVV10 search for saddles and their ends in the DFT code, with the learned potential PET-MAD choosing the steps (70 atoms): 6,082 s on 16 vCPUs (Intel Xeon).", "relaxations with the learned potential PET-MAD and D3(BJ) (67 atoms): 180 s on 8 vCPUs (AMD EPYC).", "r²SCAN+rVV10 relaxation of a molecule in the DFT code, with the learned potential PET-MAD choosing the steps, 2 runs (3 atoms): 102 to 140 s each on 8 vCPUs (Intel Xeon).", "r²SCAN+rVV10 single point of a molecule in the DFT code, with a search for lower electronic states, 2 runs (3 atoms): 97 to 111 s each on 8 vCPUs (AMD EPYC).", "rev-vdW-DF2 single point of a molecule in the DFT code, with a search for lower electronic states (3 atoms): 181 s on 8 vCPUs (Intel Xeon).", "RPBE single point of a molecule in the DFT code, with a search for lower electronic states (3 atoms): 87 s on 8 vCPUs (Intel Xeon).", "rev-vdW-DF2 single point, with a search for lower electronic states, 3 runs (70 atoms): 226 to 513 s each on 16 vCPUs (AMD EPYC, AMD EPYC 9755, Intel Xeon).", "RPBE single point, with a search for lower electronic states, 3 runs (70 atoms): 213 to 629 s each on 16 vCPUs (AMD EPYC, AMD EPYC 9755).", "rev-vdW-DF2 single points on 4 structures in the DFT code, with a search for lower electronic states (70 atoms): 2,526 s on 16 vCPUs (Intel Xeon).", "RPBE single points on 4 structures in the DFT code, with a search for lower electronic states (70 atoms): 3,130 s on 16 vCPUs (Intel Xeon).", "r²SCAN+rVV10 force constants by finite differences in the DFT code, 6 runs (67 to 70 atoms): 742 to 2,204 s each on 16 vCPUs (AMD EPYC, Intel Xeon 6975P-C).", "r²SCAN+rVV10 force constants by finite differences in the DFT code (3 atoms): 102 s on 8 vCPUs (Intel Xeon).", "search for paths from an adatom's other sides with the learned potential PET-MAD and D3(BJ) (70 atoms): 783 s on 16 vCPUs (AMD EPYC).", "relaxations with a learned potential, and not DFT (70 atoms): 1 s on one shared H100.", "r²SCAN+rVV10 rough relaxation of a proposed saddle across its mode in the DFT code, with the learned potential PET-MAD choosing the steps, 4 runs (70 atoms): 151 to 415 s each on 16 vCPUs (AMD EPYC 9755, Intel Xeon 6975P-C, Intel Xeon Platinum 8488C).", "r²SCAN+rVV10 rough relaxation of a proposed minimum in the DFT code, with the learned potential PET-MAD choosing the steps, 3 runs (70 atoms): 146 to 166 s each on 16 vCPUs (AMD EPYC 9755, Intel Xeon 6975P-C)."]}